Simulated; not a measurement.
{"fragment": "Al(acac)(CH3)", "formula": "AlC6H10O2", "abbreviations": {"acac": "acetylacetonate, C5H7O2"}, "face": "Ni(111)", "about": "Part of a network of reactions for the thermal atomic layer deposition of Ni on itself. The slab was cut from the crystal at rev-vdW-DF2's lattice (a = 3.497 Å), and is 6.1 Å thick, with its lowest 50% of atoms held. It's a magnet in rev-vdW-DF2, with up to 0.7 μB on an atom, and the learned potentials that proposed its structures take no spin. In rev-vdW-DF2's tests of this slab with Cl, CO and an adatom, a finer k-mesh than the energies' moved an energy of adsorption by up to 0.01 eV (0.8%), a wider cell (where the site was the same) by 0.007 eV (0.4%), and more held layers by 0.01 eV (0.6%), where the percentages are of those energies' mean size. r²SCAN+rVV10 makes the clean slab a stronger magnet than rev-vdW-DF2 does (0.81 μB an atom against 0.65), and can stand apart on it: counted from CH₄ and H₂, it puts a C atom 0.48 eV higher, against at most 0.13 on the pure metals without spin.", "method": "Plane-wave PAW DFT. rev-vdW-DF2 made the structures and vibrations, from starts that learned potentials proposed, and r²SCAN+rVV10, optB88-vdW and RPBE are single points on those structures. optB88-vdW is close kin to rev-vdW-DF2, so their agreement shows little, and RPBE has no dispersion, so it binds large fragments too weakly. A star marks what is adsorbed. Each fragment is alone in its cell on a clean face, where a film that grows is crowded and rough. Energies are electronic, with no zero-point energy unless they say so. The slab is Ni64, with its lowest 32 atoms held, in a cell of 0.85 nm² by 22.5 Å, with a dipole correction. Its k-mesh is 2×2 shifted for structures and 3×3 shifted for energies, which are extrapolated from a Gaussian smearing of 0.2 eV. Each energy had a search for lower electronic states. rev-vdW-DF2's also tested for a magnet, and the other methods have spin only where it found one. Free molecules and solids were relaxed in rev-vdW-DF2 too, in cells and meshes of their own, and each method has one cutoff for them and the slab. Atoms count as bonded within 1.22 times the sum of their covalent radii plus 0.1 Å, and hollows of different stacking aren't told apart. Wavenumbers are with the slab held still, so by the reduced mass the stretch of a bond to one of its atoms is too low, by up to about half where that atom is much the lighter.", "search": "The learned potential PET-MAD relaxed 112 starts, which were made by docking it at random sites. It then tried 96 changes to the lowest. Another learned potential relaxed 144 more starts. DFT relaxed 5 of the proposed structures.", "known_errors": ["Against 9 binding energies of H, O and small molecules on Ru, Rh and Ir, derived from measurements, the mean absolute error was 0.33 eV (29% of the mean size) in rev-vdW-DF2, 0.49 (43%) in r²SCAN+rVV10, 0.33 (29%) in optB88-vdW and 0.29 (25%) in RPBE. In rev-vdW-DF2, all of them were too strong. RPBE's error is mostly that of NH₃ and two alkanes, which it binds too weakly or not at all. In rev-vdW-DF2, 7 differences between them of over 0.2 eV (0.61 on average) were 25% off, and 100% had the right sign. So rev-vdW-DF2 missed our pass mark (0.2 eV and 25%, with differences under 50% off and 85% right in sign). Trends between faces are barely tested. No measured case had a halogen, a precursor or a large ligand, or was on Mo or a compound.", "In all 26 whole reactions that were checked against tabulated enthalpies (of metal halides, carbonyls and RuO₄), all four methods put the way from the gaseous precursor to the film too far uphill, by a mean 1.6 to 1.9 eV a molecule (47% to 57% of the mean size). Their spread doesn't show this error, and how it's shared among the steps is unknown.", "A random 75 early fragments were searched again, about three times as hard and from another seed. In rev-vdW-DF2 that found a state over 0.1 eV lower (3% of a mean formation energy) in 6 of them, by at most 0.8 eV. The larger ones among them had had about 50 to 65 starts on PET-MAD, where later ones have 112."], "first_starts_that_became_something_else_on_PET-MAD": {"Al(CH3C(O)CC(CH3)O)(CH3)* + H*": 12, "Al(acac)* + CH3*": 2, "AlH(CH3C(O)CC(CH3)O)(CH3)*": 2}, "formation_energy_eV": {"reaction": "Al(solid) + 6 CH4(g) + 2 H2O(g) → Al(acac)(CH3)* + 9 H2(g)", "rev-vdW-DF2": 2.36, "r²SCAN+rVV10": 2.75, "optB88-vdW": 2.04, "RPBE": 5.55, "range": "3.51 eV, 111% of their mean size (0.71 eV without RPBE)", "signs": "agree"}, "in_rev-vdW-DF2": {"bonded": "Al to 3 Ni; C to 1 Ni (×3); O to 1 Ni (×2)", "bonds_to_the_slab_Å": {"Al1–Ni(s)": [2.44, 2.52, 2.69], "C10–Ni(s)": [2.04], "O11–Ni(s)": [2.1], "C12–Ni(s)": [2.08], "C14–Ni(s)": [2.07], "O19–Ni(s)": [2.14]}, "own_bonds_Å": {"Al1–C2": 1.96, "C6–C10": 1.51, "Al1–O11": 1.85, "C10–O11": 1.38, "C10–C12": 1.46, "C12–C14": 1.44, "C14–C15": 1.51, "Al1–O19": 1.84, "C14–O19": 1.37}, "bader_charge_e": 0.11, "bader_charges_e": {"Al1": 2.28, "C2": -0.69, "C6": 0.03, "C10": 0.46, "O11": -1.25, "C12": -0.12, "C14": 0.49, "C15": 0.02, "O19": -1.26}, "work_function_eV": {"clean": 5.33, "with_it": 4.3}, "d_band_centre_of_the_bonded_atoms_when_clean_eV": -1.46, "moment_of_the_cell_μB": {"clean": 41.45, "with_it": 39.8}, "largest_move_of_a_slab_atom_Å": 0.18, "wavenumbers_cm-1": "66 76 82 91 96 117 169 172 196 203 242 246 250 265 294 329 349 373 424 468 547 563 625 646 657 667 810 833 867 946 985 992 999 1067 1158 1170 1210 1234 1341 1348 1379 1390 1394 1400 1408 1418 1419 2892 2896 2929 2943 2984 3004 3007 3015 3022 3028", "poses_and_their_eV_above_it_on_the_structures_mesh": [["Al to 3 Ni; C to 1 Ni (×3); O to 1 Ni (×2)", 0.0], ["Al to 3 Ni; C to 1 Ni (×3); O to 1 Ni", 0.02], ["Al to 3 Ni; C to 1 Ni (×2); C to 2 Ni; O to 1 Ni", 0.02], ["Al to 3 Ni; C to 1 Ni (×2); C to 2 Ni", 0.03], ["Al to 3 Ni; C to 1 Ni", 0.06]], "structure_Å": "Al1 0.00 0.00 2.10; C2 -0.09 1.19 3.65; H3 0.06 0.63 4.59; H4 0.69 1.97 3.59; H5 -1.06 1.69 3.69; C6 2.83 -2.82 2.97; H7 3.75 -2.27 2.72; H8 2.56 -2.57 4.02; H9 3.04 -3.90 2.91; C10 1.70 -2.42 2.06; O11 1.52 -1.05 2.01; C12 0.49 -3.23 2.06; H13 0.62 -4.26 2.41; C14 -0.87 -2.74 2.12; C15 -1.92 -3.59 2.80; H16 -2.92 -3.35 2.42; H17 -1.73 -4.66 2.65; H18 -1.90 -3.36 3.88; O19 -1.18 -1.41 2.17; Ni(s) -1.55 -0.95 0.11; Ni(s) -0.30 1.22 0.01; Ni(s) 1.02 -0.89 -0.02; Ni(s) 2.15 -3.06 0.18; Ni(s) -0.35 -3.15 0.16"}, "run_times": ["a search for a fragment's poses with the learned potential PET-MAD (83 atoms): 637 s on 16 vCPUs (AMD EPYC).", "relaxations with a learned potential, and not DFT (83 atoms): 32 s on one shared H100.", "rev-vdW-DF2 relaxation of a slab, 6 runs (64 to 83 atoms): 78 to 1,074 s each on 16 vCPUs (AMD EPYC, Intel Xeon).", "rev-vdW-DF2 single point on a slab, with a search for lower electronic states, 4 runs (64 to 83 atoms): 145 to 240 s each on 16 vCPUs (AMD EPYC, Intel Xeon).", "r²SCAN+rVV10 single point on a slab, with a search for lower electronic states, 2 runs (64 to 83 atoms): 538 to 550 s each on 16 vCPUs (AMD EPYC, Intel Xeon).", "optB88-vdW single point on a slab, with a search for lower electronic states, 2 runs (64 to 83 atoms): 158 to 537 s each on 16 vCPUs (AMD EPYC, Intel Xeon).", "RPBE single point on a slab, with a search for lower electronic states, 2 runs (64 to 83 atoms): 316 to 487 s each on 16 vCPUs (Intel Xeon).", "rev-vdW-DF2 force constants of an adsorbate by finite differences in the DFT code, 4 runs (83 atoms): 827 to 2,939 s each on 16 vCPUs (Intel Xeon)."]}